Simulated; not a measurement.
{"material": "amorphous BeHfO₃ on 4H-SiC", "family": "amorphous insulators on GaN and silicon carbide", "design": {"channel": "4H-SiC", "host": "Hf", "guest": "Be", "share": 0.5, "nitrogen": 0}, "what": "one cell of amorphous BeHfO₃", "formula": "Be23Hf23O69", "method": "Quenched from the melt with the learned potential PET-MAD, which also gave the vibrations, and relaxed with its cell in r²SCAN (our DFT code). The gap with vibrations is from one snapshot, so its difference from the gap at rest is noisy. A gap is at Γ. It passes over one filled level for every 20 anions, and up to as many empty ones that are spread over fewer than ten atoms. The optical permittivity is from r²SCAN in VASP.", "check_against_measurements": {"summary": "Barriers for holes were compared with 18 photoemission values from three groups, mostly of simple oxides on GaN. A change of insulator within one group's values was 0.63 eV off, against 1.03 eV for predicting no change, but among the metal oxides alone it was hardly better than predicting no change. Barriers for electrons failed the same check (1.6 eV off, no better than no change), and oxynitrides, the interface's own dipole and the other properties are unchecked.", "properties": {"barrier for holes": {"bar": "missed, with an error in a change of 0.63 eV, where 0.5 was allowed and predicting no change gives 1.03", "least_change_taken_as_resolved": "0.65 eV"}}, "failed": {"barrier for electrons": "an error in a change of 1.63 eV, against a bar of 0.50 and 1.60 for predicting no change"}}, "known_limit": "Against 12 measured cases on GaN and SiC, ten of this method's conduction edges were within about 0.8 eV, as often high as low. MgO's was about 3 eV too low, and that of an oxide of Al and Ti 1.5 eV too high. So a change in the barrier for electrons between insulators was no better than predicting none.", "caveats": ["By our own rule, a cell is partly crystallised if its cations' strongest Bragg peak is over half a perfect crystal's. Glassy ones have 0.15 to 0.4 of it, and some lie between.", "The hybrid's gaps of these glasses can miss those of real films by about 2 eV either way. Silica's is 9.9 eV against a measured 8.9 (Afanas'ev and Stesmans, 2000), and MgO's barriers on GaN are 2.3 eV for holes and 0.1 for electrons, against a measured 1.2 and 2.8 (Supardan and colleagues, 2019)."], "quench_ps": 13.8, "partly_crystallised": false, "density_g_cm3": 6.798, "optical_permittivity_zz": 3.582, "gap_ev": {"r2scan": 4.74, "hse06": 5.851, "dielectric_dependent_pbe0": 6.894, "dielectric_dependent_pbe0_with_vibrations": 6.411}, "cations": {"Be": {"anions_around": 3.652, "median_bond_angstrom": 1.61}, "Hf": {"anions_around": 6.304, "median_bond_angstrom": 2.093}}, "largest_force_left_ev_angstrom": 0.033, "structure_from_learned_potential": {"lattice_angstrom": [[11.016, 0.0, 0.0], [0.0, 11.016, 0.0], [0.0, 0.0, 11.016]], "sites_fractional": [["Be", 0.7636, 0.7217, 0.7693], ["O", 0.8801, 0.9419, 0.7382], ["O", 0.6928, 0.4795, 0.5082], ["O", 0.41, 0.9681, 0.7983], ["O", 0.6564, 0.0137, 0.7183], ["O", 0.8168, 0.4619, 0.1915], ["Be", 0.1811, 0.5929, 0.0836], ["Be", 0.8215, 0.1261, 0.3713], ["O", 0.6802, 0.6393, 0.2782], ["Hf", 0.3085, 0.7961, 0.1523], ["O", 0.2382, 0.3023, 0.6802], ["O", 0.1207, 0.8963, 0.1412], ["Hf", 0.4917, 0.9873, 0.3513], ["Hf", 0.6219, 0.4976, 0.9014], ["Hf", 0.0813, 0.6423, 0.7984], ["O", 0.9665, 0.9719, 0.5336], ["O", 0.9955, 0.4592, 0.7957], ["Hf", 0.1546, 0.299, 0.0957], ["O", 0.5011, 0.3196, 0.1735], ["O", 0.3277, 0.9245, 0.2859], ["Be", 0.422, 0.6335, 0.751], ["Be", 0.1776, 0.241, 0.3513], ["O", 0.8539, 0.154, 0.8729], ["O", 0.3868, 0.4349, 0.3222], ["Be", 0.4826, 0.1878, 0.5152], ["Be", 0.06, 0.786, 0.2221], ["O", 0.7426, 0.8954, 0.1051], ["O", 0.2698, 0.2488, 0.2377], ["O", 0.4276, 0.6669, 0.2324], ["O", 0.9959, 0.3766, 0.0487], ["O", 0.2721, 0.6557, 0.4604], ["O", 0.3149, 0.6455, 0.042], ["O", 0.0416, 0.2514, 0.2586], ["O", 0.9341, 0.9334, 0.9827], ["Hf", 0.2957, 0.1245, 0.7262], ["Hf", 0.213, 0.9256, 0.4505], ["O", 0.6892, 0.778, 0.6406], ["O", 0.1156, 0.1182, 0.0675], ["O", 0.7668, 0.2642, 0.6956], ["Be", 0.1703, 0.6732, 0.5567], ["Be", 0.0566, 0.4411, 0.931], ["O", 0.1062, 0.8261, 0.8279], ["Hf", 0.5941, 0.1914, 0.7572], ["O", 0.9194, 0.3675, 0.4911], ["O", 0.9202, 0.7708, 0.1792], ["O", 0.1678, 0.6888, 0.2057], ["Hf", 0.7608, 0.7953, 0.2679], ["Be", 0.8609, 0.5376, 0.8247], ["O", 0.5772, 0.8441, 0.2645], ["O", 0.705, 0.8038, 0.8764], ["Be", 0.8754, 0.8559, 0.0779], ["Be", 0.7422, 0.219, 0.9411], ["Hf", 0.0615, 0.9458, 0.6876], ["Hf", 0.0696, 0.371, 0.615], ["O", 0.0942, 0.5816, 0.9689], ["Be", 0.8868, 0.214, 0.7525], ["O", 0.5808, 0.054, 0.1943], ["O", 0.1693, 0.3578, 0.4436], ["Hf", 0.9355, 0.3939, 0.3101], ["Be", 0.7057, 0.5419, 0.1827], ["Be", 0.543, 0.6939, 0.3128], ["O", 0.1492, 0.0608, 0.8188], ["Be", 0.8504, 0.4038, 0.0556], ["O", 0.1666, 0.0933, 0.3768], ["O", 0.4407, 0.7293, 0.6513], ["O", 0.604, 0.9553, 0.4904], ["O", 0.1157, 0.5653, 0.6254], ["O", 0.7791, 0.1153, 0.5005], ["O", 0.2269, 0.4705, 0.1553], ["O", 0.8976, 0.0324, 0.3003], ["O", 0.4385, 0.0911, 0.6096], ["O", 0.5219, 0.6743, 0.4508], ["O", 0.4874, 0.5036, 0.7148], ["O", 0.428, 0.4628, 0.9572], ["O", 0.7153, 0.5762, 0.7585], ["O", 0.64, 0.3217, 0.8768], ["Hf", 0.3335, 0.401, 0.8075], ["O", 0.645, 0.1042, 0.9362], ["Hf", 0.7752, 0.9816, 0.8877], ["Hf", 0.2211, 0.5153, 0.3487], ["Hf", 0.4282, 0.5006, 0.1481], ["O", 0.5673, 0.2703, 0.5838], ["O", 0.0662, 0.8709, 0.3462], ["Hf", 0.1191, 0.9559, 0.9652], ["Hf", 0.7403, 0.306, 0.5254], ["O", 0.8246, 0.8397, 0.4261], ["O", 0.0023, 0.2231, 0.6791], ["O", 0.604, 0.5333, 0.0872], ["O", 0.2029, 0.0326, 0.5975], ["O", 0.1955, 0.3603, 0.9248], ["O", 0.762, 0.251, 0.326], ["O", 0.4202, 0.2354, 0.8135], ["O", 0.803, 0.4911, 0.9485], ["Be", 0.4132, 0.9248, 0.9324], ["Be", 0.5789, 0.7785, 0.929], ["O", 0.2939, 0.9026, 0.9989], ["O", 0.4643, 0.1748, 0.3767], ["Hf", 0.6085, 0.6026, 0.5989], ["O", 0.3878, 0.8789, 0.4952], ["Be", 0.6016, 0.9252, 0.1229], ["O", 0.1403, 0.8069, 0.5857], ["Be", 0.3763, 0.6077, 0.9276], ["Be", 0.3993, 0.7231, 0.5044], ["Hf", 0.5067, 0.908, 0.6461], ["Be", 0.9454, 0.9182, 0.4067], ["O", 0.4999, 0.6713, 0.8804], ["O", 0.0408, 0.5294, 0.3273], ["O", 0.292, 0.5912, 0.8063], ["O", 0.7708, 0.2727, 0.0676], ["Be", 0.4011, 0.2884, 0.2849], ["Hf", 0.7802, 0.9464, 0.5784], ["O", 0.9049, 0.6772, 0.7903], ["Hf", 0.647, 0.222, 0.1821], ["Hf", 0.0655, 0.0525, 0.2356], ["O", 0.5179, 0.8735, 0.0158]]}, "structure_after_r2scan": {"lattice_angstrom": [[10.931, 0.117, -0.139], [0.117, 10.652, 0.121], [-0.139, 0.121, 11.367]], "sites_fractional": [["Be", 0.7561, 0.7335, 0.7714], ["O", 0.8794, 0.9594, 0.7318], ["O", 0.7113, 0.4986, 0.518], ["O", 0.4108, 0.9626, 0.8027], ["O", 0.6521, 0.0374, 0.7263], ["O", 0.8277, 0.4868, 0.1877], ["Be", 0.1901, 0.5954, 0.0779], ["Be", 0.8194, 0.1277, 0.3606], ["O", 0.6623, 0.6079, 0.2917], ["Hf", 0.3071, 0.8029, 0.1523], ["O", 0.2403, 0.304, 0.6807], ["O", 0.1203, 0.8891, 0.1399], ["Hf", 0.4913, 0.9749, 0.3559], ["Hf", 0.6213, 0.4987, 0.904], ["Hf", 0.0763, 0.6438, 0.7941], ["O", 0.9714, 0.96, 0.5289], ["O", 0.9841, 0.4735, 0.8174], ["Hf", 0.1565, 0.2952, 0.0934], ["O", 0.5046, 0.3007, 0.1648], ["O", 0.3243, 0.9115, 0.2949], ["Be", 0.4228, 0.6329, 0.7555], ["Be", 0.1883, 0.2324, 0.3431], ["O", 0.8498, 0.1708, 0.8577], ["O", 0.3937, 0.4167, 0.3143], ["Be", 0.4747, 0.1908, 0.5054], ["Be", 0.061, 0.7767, 0.2255], ["O", 0.7309, 0.8584, 0.1211], ["O", 0.2733, 0.2298, 0.2273], ["O", 0.4076, 0.6464, 0.2491], ["O", 0.0004, 0.3938, 0.0599], ["O", 0.268, 0.6629, 0.4675], ["O", 0.3234, 0.6534, 0.0421], ["O", 0.0506, 0.2484, 0.2541], ["O", 0.92, 0.9254, 0.9915], ["Hf", 0.2968, 0.121, 0.7307], ["Hf", 0.2081, 0.9154, 0.4607], ["O", 0.6836, 0.7896, 0.646], ["O", 0.0967, 0.118, 0.0663], ["O", 0.7651, 0.2789, 0.6703], ["Be", 0.1665, 0.6621, 0.5615], ["Be", 0.0525, 0.4551, 0.9406], ["O", 0.0988, 0.8315, 0.8325], ["Hf", 0.5907, 0.2193, 0.721], ["O", 0.9235, 0.3646, 0.4649], ["O", 0.922, 0.759, 0.1903], ["O", 0.1742, 0.6812, 0.2048], ["Hf", 0.7586, 0.7627, 0.2768], ["Be", 0.8576, 0.5531, 0.8324], ["O", 0.5716, 0.8215, 0.2776], ["O", 0.6939, 0.8193, 0.8725], ["Be", 0.8655, 0.8416, 0.0878], ["Be", 0.7499, 0.234, 0.9388], ["Hf", 0.0606, 0.9507, 0.6899], ["Hf", 0.0846, 0.363, 0.5813], ["O", 0.103, 0.5942, 0.9665], ["Be", 0.886, 0.2309, 0.7378], ["O", 0.5793, 0.0378, 0.2048], ["O", 0.1869, 0.3449, 0.4339], ["Hf", 0.95, 0.4011, 0.2941], ["Be", 0.6972, 0.5327, 0.1855], ["Be", 0.5312, 0.676, 0.3246], ["O", 0.1475, 0.0655, 0.8207], ["Be", 0.853, 0.4258, 0.0573], ["O", 0.1678, 0.0851, 0.3802], ["O", 0.4428, 0.7294, 0.6565], ["O", 0.6027, 0.9643, 0.4995], ["O", 0.1111, 0.5492, 0.6265], ["O", 0.7834, 0.1194, 0.4887], ["O", 0.2362, 0.4668, 0.147], ["O", 0.9017, 0.0311, 0.2997], ["O", 0.4428, 0.1064, 0.616], ["O", 0.514, 0.6674, 0.4608], ["O", 0.4896, 0.497, 0.7226], ["O", 0.4271, 0.4592, 0.9576], ["O", 0.7117, 0.5838, 0.7654], ["O", 0.6456, 0.3189, 0.8639], ["Hf", 0.3259, 0.3994, 0.8138], ["O", 0.6791, 0.1031, 0.9923], ["Hf", 0.7781, 0.9942, 0.8838], ["Hf", 0.244, 0.5321, 0.3334], ["Hf", 0.4328, 0.4864, 0.1442], ["O", 0.5645, 0.2867, 0.5517], ["O", 0.0683, 0.8606, 0.3464], ["Hf", 0.1078, 0.959, 0.966], ["Hf", 0.7439, 0.3173, 0.5007], ["O", 0.8179, 0.8384, 0.423], ["O", 0.0019, 0.2294, 0.6655], ["O", 0.6018, 0.5333, 0.0859], ["O", 0.2061, 0.0288, 0.6033], ["O", 0.1934, 0.3552, 0.927], ["O", 0.7579, 0.2495, 0.3048], ["O", 0.4251, 0.2355, 0.8125], ["O", 0.7996, 0.5167, 0.9547], ["Be", 0.4071, 0.9269, 0.9368], ["Be", 0.5758, 0.7828, 0.9332], ["O", 0.2883, 0.9216, 0.0035], ["O", 0.4512, 0.1624, 0.3767], ["Hf", 0.6076, 0.6031, 0.609], ["O", 0.3885, 0.884, 0.5053], ["Be", 0.5971, 0.9107, 0.1325], ["O", 0.137, 0.7949, 0.6036], ["Be", 0.3765, 0.6097, 0.9293], ["Be", 0.3978, 0.7257, 0.5155], ["Hf", 0.5119, 0.9131, 0.6532], ["Be", 0.9438, 0.9125, 0.4017], ["O", 0.5003, 0.6719, 0.8814], ["O", 0.0598, 0.5308, 0.3333], ["O", 0.2916, 0.5966, 0.8075], ["O", 0.7754, 0.2996, 0.0589], ["Be", 0.4048, 0.2695, 0.2779], ["Hf", 0.7841, 0.9502, 0.5717], ["O", 0.8991, 0.6947, 0.7858], ["Hf", 0.6561, 0.2019, 0.1526], ["Hf", 0.0685, 0.0473, 0.2368], ["O", 0.5098, 0.8684, 0.0244]]}, "run_times": ["r²SCAN and HSE06 on the channel's crystal in our DFT code (8 atoms): 8 s on 16 vCPUs (Intel Xeon).", "melt, quench and vibrations of the glass with PET-MAD, 6 runs (115 atoms): 3,082 to 3,896 s each on 4 vCPUs (AMD EPYC).", "r²SCAN relaxation of the glass in our DFT code, 6 runs (115 atoms): 161 to 520 s each on 16 vCPUs (AMD EPYC, Intel Xeon).", "levels of the glass in our DFT code, once with HSE06 and twice with dielectric-dependent PBE0, 6 runs (115 atoms): 367 to 739 s each on 16 vCPUs (AMD EPYC, Intel Xeon).", "melt and quench of the insulator on the channel with PET-MAD, 10 runs (290 atoms): 1,060 to 2,230 s each on 16 vCPUs (AMD EPYC, Intel Xeon).", "r²SCAN relaxation of the stack in our DFT code, 10 runs (386 atoms): 201 to 643 s each on 16 vCPUs (AMD EPYC, Intel Xeon)."]}